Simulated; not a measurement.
{"formula": "SrZn2In3", "space_group": "C2/m", "property": "Bader charges", "method": {"name": "r²SCAN, with Bader's analysis of the density", "program": "our DFT code", "known_error": "In our tests on over 100 crystals, our DFT code's and VASP's mean charges of an element differed by 0.01 e in the median, and by about 0.3 e at most, in perchlorates, where our DFT code's match a calculation with all the electrons."}, "notes": ["Sites are numbered by element in the order of the structure's list, and are given only where an element's atoms differ by 0.05 e or more.", "A Bader charge is not an oxidation state: in a salt it's usually smaller, and in an alloy it also counts how the atoms share the space.", "Our own script averages the atoms' charges, and gives any maximum of the density on a bond between two like atoms of a non-metal or metalloid to those atoms.", "Electrons between the atoms, as in an electride, count as an atom's unless the density has a maximum there."], "caution": "The crystal's structure or ground state is in some doubt; see the notes after the results.", "structure": {"cell": {"a": 18.329, "b": 4.544, "c": 8.476, "beta": 124}, "sites": [["Sr", "4i", 0.1472, 0, 0.2037], ["Zn", "4i", 0.1888, 0, 0.7091], ["Zn", "4i", 0.4885, 0, 0.1281], ["In", "4i", 0.0218, 0, 0.6937], ["In", "4i", 0.3273, 0, 0.0915], ["In", "4i", 0.3697, 0, 0.505]], "relaxed_in": "r²SCAN", "starting_structure": "a calculated one from the Alexandria database"}, "values": {"mean_charges_e": {"Sr": 1.37, "Zn": -0.38, "In": -0.2}, "charges_of_unlike_sites_e": {"Zn1": -0.35, "Zn2": -0.41, "In1": -0.13, "In2": -0.15, "In3": -0.31}, "mean_basin_volumes_Å3": {"Sr": 20.8, "Zn": 21.5, "In": 27.5}}, "ground_state": {"method": "r²SCAN", "program": "our DFT code", "energy_above_hull_meV_per_atom": 80, "magnetic_order": "none"}, "notes_on_the_results": {"notes": ["The remaining notes are on the crystal's structure and ground state.", "The crystal's relaxation moved far from the starting structure."]}, "run_times": {"this_property": ["Our DFT code, r²SCAN single point with Bader charges (12 atoms, 324 k-points): 18 s on 16 vCPUs (AMD EPYC)."]}}